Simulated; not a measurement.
{"material": "amorphous Si₀.₆La₀.₄O₁.₈ on Ge", "family": "amorphous insulators on silicon, germanium and other cubic channels", "design": {"channel": "Ge", "host": "Si", "guest": "La", "share": 0.4, "nitrogen": 0}, "what": "one periodic stack of amorphous Si₀.₆La₀.₄O₁.₈ and Ge(001), with two interfaces", "formula": "La18Ge88O97Si27", "method": "A stack is periodic, with two abrupt interfaces on Ge(001), and has no native oxide, interlayer, hydrogen or fixed charge. The insulator has just enough extra anions to take the electrons of the faces' cut bonds. The insulator was melted and quenched between the faces by the learned potential PET-MAD, with every mass set to 25 u, under restraints that keep the channel whole, its back bonds free of anions, the anions apart and the film unpolarised. Then r²SCAN relaxed it for up to about eight steps at one k-point, with the channel's inner planes held, and lined up the two sides by the potentials at their atoms. The insulator's edges are medians over 6 cells of the glass alone, which PET-MAD quenched and r²SCAN relaxed. They are from PBE0 with 1/ε∞ of exact exchange, in one snapshot of PET-MAD's zero-point and 300 K vibrations. The channel's edges are HSE06's at r²SCAN's lattice, with the valence edge raised as spin–orbit coupling raises r²SCAN's. The code is our DFT code, but for the channel's lattice and spin–orbit shift and the glass's ε∞, which are VASP's.", "check_against_measurements": {"summary": "This method failed its check, against internal photoemission from one group on 12 channels and photoemission from seven groups on silicon. Between channels, a change in the insulator's conduction edge over the channel's valence edge was 0.68 eV off (root mean square), where 0.5 was allowed and predicting no change gives 0.70. A change of insulator was 0.69 eV off for electrons, against 0.64, and 0.87 for holes, against 0.92. Without silica, both were about twice as far off as predicting no change. Against internal photoemission, the conduction edges of insulators other than silica lay 0.5 eV too low on silicon, on average, and 0.5 eV too high on germanium. Barriers for holes were 0.7 eV too high on average, and Al₂O₃'s and HfO₂'s on silicon 0.9 to 2.3 eV too high. Nine of the alloy channels weren't compared, SiGe among them. The channel's gap, which the barrier for electrons subtracts, is unchecked, as are the density, the permittivity and the bonds.", "properties": {}}, "caveats": ["The potential feels no long-range field, and it sets where the ions near the interface end up, and so the interface's dipole. Melting eight pairs again in r²SCAN moved their mean barriers by up to 0.7 eV, and the standard errors leave that out.", "A stack has a gap if r²SCAN gives it over 0.3 eV at its one k-point. The others are averaged in, and the mean is unsound if they are the majority.", "By our own rule, a cell is partly crystallised if its cations' strongest Bragg peak is over half a perfect crystal's. Glassy ones have 0.15 to 0.4 of it, and some lie between.", "The hybrid's gaps of these glasses can miss those of real films by about 2 eV either way. Silica's is 9.9 eV against a measured 8.9 (Afanas'ev and Stesmans, 2000)."], "this_stack": {"electron_barrier_ev": 3.593, "hole_barrier_ev": 3.143, "r2scan_gap_at_one_k_point_ev": 0.543}, "mean_of_all_stacks": {"electron_barrier_ev": 3.525, "hole_barrier_ev": 3.211, "percent_with_a_gap": 100.0}, "partly_crystallised": false, "strongest_bragg_peak_of_the_cations": 0.158, "mean_atom_of_the_channel_faces": {"bonds_to_insulator_anions": 2.062, "bonds_to_insulator_cations": 0.0, "bonds_along_the_face": 0.0, "share_with_under_four_bonds": 0.0}, "largest_force_left_ev_angstrom": 0.249, "quench_ps": 13.8, "structure_from_learned_potential": {"lattice_angstrom": [[11.361, 0.0, 0.0], [0.0, 11.361, 0.0], [0.0, 0.0, 33.267]], "sites_fractional": [["Ge", 0.0006, 0.0083, 0.4169], ["Ge", 0.2276, 0.2036, 0.4485], ["Ge", 0.0592, 0.5414, 0.4276], ["Ge", 0.2396, 0.7644, 0.423], ["Ge", 0.5443, 0.0327, 0.4328], ["Ge", 0.7559, 0.2578, 0.4255], ["Ge", 0.53, 0.5356, 0.4288], ["Ge", 0.7631, 0.7241, 0.4347], ["Ge", 0.1567, 0.3736, 0.3914], ["Ge", 0.3802, 0.1306, 0.3915], ["Ge", 0.1264, 0.8814, 0.3771], ["Ge", 0.3862, 0.6414, 0.3863], ["Ge", 0.6255, 0.3837, 0.3856], ["Ge", 0.8765, 0.1391, 0.379], ["Ge", 0.6433, 0.8769, 0.3918], ["Ge", 0.8902, 0.6219, 0.3858], ["Ge", 0.013, 0.2652, 0.3428], ["Ge", 0.2607, 0.0102, 0.342], ["Ge", 0.9999, 0.75, 0.3402], ["Ge", 0.2615, 0.5062, 0.3439], ["Ge", 0.4991, 0.253, 0.3441], ["Ge", 0.7521, 0.0012, 0.3424], ["Ge", 0.5111, 0.7629, 0.3439], ["Ge", 0.7548, 0.5029, 0.3427], ["Ge", 0.125, 0.125, 0.2988], ["Ge", 0.375, 0.375, 0.2988], ["Ge", 0.125, 0.625, 0.2988], ["Ge", 0.375, 0.875, 0.2988], ["Ge", 0.625, 0.125, 0.2988], ["Ge", 0.875, 0.375, 0.2988], ["Ge", 0.625, 0.625, 0.2988], ["Ge", 0.875, 0.875, 0.2988], ["Ge", 0.0, 0.0, 0.2561], ["Ge", 0.25, 0.25, 0.2561], ["Ge", 0.0, 0.5, 0.2561], ["Ge", 0.25, 0.75, 0.2561], ["Ge", 0.5, 0.0, 0.2561], ["Ge", 0.75, 0.25, 0.2561], ["Ge", 0.5, 0.5, 0.2561], ["Ge", 0.75, 0.75, 0.2561], ["Ge", 0.125, 0.375, 0.2134], ["Ge", 0.375, 0.125, 0.2134], ["Ge", 0.125, 0.875, 0.2134], ["Ge", 0.375, 0.625, 0.2134], ["Ge", 0.625, 0.375, 0.2134], ["Ge", 0.875, 0.125, 0.2134], ["Ge", 0.625, 0.875, 0.2134], ["Ge", 0.875, 0.625, 0.2134], ["Ge", 0.0, 0.25, 0.1708], ["Ge", 0.25, 0.0, 0.1708], ["Ge", 0.0, 0.75, 0.1708], ["Ge", 0.25, 0.5, 0.1708], ["Ge", 0.5, 0.25, 0.1708], ["Ge", 0.75, 0.0, 0.1708], ["Ge", 0.5, 0.75, 0.1708], ["Ge", 0.75, 0.5, 0.1708], ["Ge", 0.125, 0.125, 0.1281], ["Ge", 0.375, 0.375, 0.1281], ["Ge", 0.125, 0.625, 0.1281], ["Ge", 0.375, 0.875, 0.1281], ["Ge", 0.625, 0.125, 0.1281], ["Ge", 0.875, 0.375, 0.1281], ["Ge", 0.625, 0.625, 0.1281], ["Ge", 0.875, 0.875, 0.1281], ["Ge", 0.9875, 0.0099, 0.0871], ["Ge", 0.2565, 0.2443, 0.0862], ["Ge", 0.0071, 0.4956, 0.084], ["Ge", 0.2529, 0.7473, 0.0833], ["Ge", 0.5038, 0.9949, 0.0845], ["Ge", 0.7511, 0.2486, 0.0842], ["Ge", 0.4933, 0.5067, 0.0851], ["Ge", 0.7593, 0.7447, 0.0868], ["Ge", 0.1362, 0.3669, 0.0427], ["Ge", 0.3847, 0.1261, 0.0428], ["Ge", 0.1202, 0.8874, 0.0506], ["Ge", 0.3764, 0.6243, 0.0352], ["Ge", 0.6239, 0.3803, 0.0472], ["Ge", 0.8676, 0.1221, 0.0376], ["Ge", 0.6313, 0.8626, 0.0452], ["Ge", 0.8925, 0.6316, 0.0427], ["Ge", 0.0308, 0.2213, 0.0008], ["Ge", 0.2316, 0.0165, 0.0082], ["Ge", 0.9983, 0.7859, 0.0018], ["Ge", 0.2767, 0.4624, 0.9956], ["Ge", 0.4995, 0.2668, 0.0026], ["Ge", 0.7612, 0.9634, 0.9981], ["Ge", 0.5439, 0.7199, 0.9981], ["Ge", 0.745, 0.5147, 0.0091], ["O", 0.0657, 0.427, 0.5506], ["Si", 0.5566, 0.8062, 0.783], ["Si", 0.0431, 0.1744, 0.6253], ["Si", 0.8821, 0.0811, 0.7762], ["O", 0.2752, 0.8078, 0.7433], ["O", 0.1904, 0.9215, 0.9022], ["O", 0.0708, 0.8567, 0.7117], ["O", 0.1813, 0.0281, 0.7503], ["La", 0.7829, 0.5804, 0.7897], ["La", 0.9087, 0.98, 0.6753], ["O", 0.2569, 0.4738, 0.5051], ["O", 0.14, 0.2784, 0.4929], ["O", 0.3415, 0.1179, 0.6621], ["O", 0.8403, 0.7077, 0.4814], ["O", 0.1682, 0.5922, 0.8791], ["La", 0.2964, 0.2958, 0.7025], ["O", 0.5138, 0.8284, 0.677], ["O", 0.6235, 0.2161, 0.6607], ["O", 0.6873, 0.6778, 0.6985], ["O", 0.1404, 0.4061, 0.6895], ["O", 0.4827, 0.9069, 0.8034], ["O", 0.5704, 0.2145, 0.9614], ["O", 0.91, 0.9595, 0.5515], ["O", 0.0768, 0.627, 0.6942], ["O", 0.5562, 0.3608, 0.5983], ["O", 0.9294, 0.9636, 0.4615], ["Si", 0.7511, 0.4234, 0.8723], ["O", 0.0897, 0.5328, 0.6214], ["O", 0.7665, 0.3542, 0.8294], ["La", 0.4788, 0.28, 0.9015], ["O", 0.0074, 0.1414, 0.7892], ["O", 0.5995, 0.2631, 0.7862], ["La", 0.1407, 0.1364, 0.8944], ["O", 0.7832, 0.1315, 0.8061], ["Si", 0.5758, 0.3436, 0.6463], ["O", 0.1987, 0.7776, 0.6493], ["La", 0.8128, 0.3087, 0.6987], ["O", 0.689, 0.973, 0.9517], ["O", 0.7859, 0.0393, 0.6171], ["O", 0.8751, 0.8639, 0.982], ["O", 0.8341, 0.3473, 0.9024], ["O", 0.7519, 0.4518, 0.7409], ["O", 0.4306, 0.8859, 0.6056], ["O", 0.2848, 0.0595, 0.5859], ["O", 0.0908, 0.1252, 0.4395], ["O", 0.3634, 0.7377, 0.8588], ["Si", 0.2678, 0.964, 0.4945], ["Si", 0.9138, 0.3918, 0.9387], ["O", 0.173, 0.2378, 0.6221], ["O", 0.4206, 0.3833, 0.7559], ["O", 0.8942, 0.939, 0.7816], ["Si", 0.151, 0.1304, 0.7846], ["O", 0.072, 0.7796, 0.9536], ["O", 0.1332, 0.1135, 0.98], ["O", 0.7829, 0.1465, 0.542], ["O", 0.1027, 0.8538, 0.7929], ["La", 0.2451, 0.4225, 0.8118], ["O", 0.4189, 0.3449, 0.8324], ["La", 0.5549, 0.5196, 0.7192], ["O", 0.2914, 0.866, 0.4591], ["O", 0.6451, 0.7288, 0.8113], ["O", 0.6233, 0.1962, 0.8622], ["O", 0.2748, 0.9017, 0.9758], ["Si", 0.3024, 0.6478, 0.8896], ["Si", 0.1288, 0.4161, 0.5069], ["O", 0.8181, 0.3108, 0.4711], ["Si", 0.204, 0.8347, 0.9394], ["Si", 0.397, 0.9799, 0.5713], ["La", 0.789, 0.6079, 0.638], ["La", 0.9998, 0.8079, 0.515], ["La", 0.5739, 0.0194, 0.6405], ["O", 0.0299, 0.4841, 0.478], ["O", 0.5298, 0.9406, 0.8939], ["O", 0.7231, 0.9026, 0.6761], ["La", 0.5617, 0.6331, 0.8683], ["O", 0.0858, 0.6637, 0.5533], ["O", 0.389, 0.536, 0.8923], ["O", 0.6798, 0.435, 0.6615], ["O", 0.6653, 0.6006, 0.4478], ["O", 0.6212, 0.4409, 0.8898], ["O", 0.6364, 0.8572, 0.7462], ["La", 0.8128, 0.5034, 0.5049], ["O", 0.4601, 0.3858, 0.6712], ["O", 0.4386, 0.3166, 0.5094], ["O", 0.4309, 0.5131, 0.5545], ["O", 0.5282, 0.7929, 0.9522], ["O", 0.2814, 0.7171, 0.9321], ["O", 0.2005, 0.2561, 0.7686], ["La", 0.368, 0.9557, 0.8554], ["Si", 0.0788, 0.7568, 0.6731], ["Si", 0.8494, 0.068, 0.5756], ["O", 0.796, 0.5582, 0.863], ["O", 0.5753, 0.4963, 0.8003], ["O", 0.9199, 0.7217, 0.8156], ["Si", 0.5587, 0.4935, 0.5766], ["O", 0.5286, 0.0062, 0.4834], ["O", 0.4594, 0.5256, 0.4753], ["Si", 0.3356, 0.6775, 0.7467], ["O", 0.9518, 0.779, 0.6518], ["O", 0.6488, 0.6097, 0.9821], ["O", 0.7058, 0.7821, 0.9027], ["O", 0.1292, 0.6746, 0.4478], ["Si", 0.2423, 0.1068, 0.6286], ["O", 0.2024, 0.4779, 0.9498], ["O", 0.9951, 0.4999, 0.9211], ["O", 0.5797, 0.5968, 0.6095], ["O", 0.2684, 0.5888, 0.7766], ["O", 0.3228, 0.1436, 0.8997], ["O", 0.2045, 0.0968, 0.8278], ["O", 0.2991, 0.0996, 0.4816], ["O", 0.6474, 0.156, 0.4445], ["Si", 0.3983, 0.4505, 0.5111], ["O", 0.8907, 0.5585, 0.5759], ["Si", 0.6381, 0.8127, 0.7001], ["O", 0.8362, 0.4321, 0.9763], ["Si", 0.1593, 0.8857, 0.7495], ["O", 0.132, 0.9643, 0.5091], ["La", 0.3824, 0.7125, 0.6376], ["O", 0.965, 0.8995, 0.8585], ["O", 0.3889, 0.3627, 0.9797], ["O", 0.9535, 0.2023, 0.6603], ["Si", 0.0353, 0.5511, 0.5762], ["Si", 0.0594, 0.5038, 0.669], ["O", 0.9981, 0.2812, 0.9519], ["O", 0.1099, 0.0465, 0.6394], ["O", 0.3659, 0.62, 0.703], ["O", 0.9726, 0.155, 0.5832], ["La", 0.8992, 0.7355, 0.8898], ["La", 0.9783, 0.1276, 0.5033], ["O", 0.5125, 0.0652, 0.5717], ["Si", 0.6916, 0.2282, 0.8223], ["Si", 0.507, 0.3706, 0.7951], ["La", 0.5842, 0.1773, 0.5178], ["O", 0.8528, 0.1101, 0.73], ["O", 0.4714, 0.7026, 0.7628], ["O", 0.1507, 0.362, 0.8794], ["O", 0.3528, 0.9198, 0.5306], ["Si", 0.6162, 0.8775, 0.924], ["O", 0.6599, 0.4805, 0.5429], ["Si", 0.134, 0.4763, 0.9071], ["Si", 0.9701, 0.8555, 0.8124], ["O", 0.9188, 0.474, 0.6698]]}, "structure_after_r2scan": {"lattice_angstrom": [[11.361, 0.0, 0.0], [0.0, 11.361, 0.0], [0.0, 0.0, 33.267]], "sites_fractional": [["Ge", 0.9944, 0.0028, 0.4143], ["Ge", 0.2206, 0.1925, 0.4477], ["Ge", 0.0483, 0.5351, 0.4226], ["Ge", 0.2325, 0.7538, 0.4201], ["Ge", 0.5359, 0.0251, 0.4317], ["Ge", 0.7488, 0.2446, 0.4236], ["Ge", 0.5189, 0.5278, 0.4243], ["Ge", 0.751, 0.7156, 0.4309], ["Ge", 0.1547, 0.3705, 0.3903], ["Ge", 0.3741, 0.1241, 0.392], ["Ge", 0.1219, 0.8759, 0.3761], ["Ge", 0.3803, 0.6369, 0.383], ["Ge", 0.6223, 0.3767, 0.3846], ["Ge", 0.8729, 0.1337, 0.3767], ["Ge", 0.6374, 0.8746, 0.3909], ["Ge", 0.8815, 0.619, 0.3834], ["Ge", 0.0113, 0.2635, 0.3421], ["Ge", 0.2567, 0.007, 0.3415], ["Ge", 0.9956, 0.7465, 0.3388], ["Ge", 0.256, 0.5019, 0.3421], ["Ge", 0.4941, 0.2476, 0.3437], ["Ge", 0.7479, 0.9969, 0.3409], ["Ge", 0.5083, 0.7607, 0.3424], ["Ge", 0.7497, 0.4983, 0.3413], ["Ge", 0.125, 0.125, 0.2988], ["Ge", 0.375, 0.375, 0.2988], ["Ge", 0.125, 0.625, 0.2988], ["Ge", 0.375, 0.875, 0.2988], ["Ge", 0.625, 0.125, 0.2988], ["Ge", 0.875, 0.375, 0.2988], ["Ge", 0.625, 0.625, 0.2988], ["Ge", 0.875, 0.875, 0.2988], ["Ge", 0.0, 0.0, 0.2561], ["Ge", 0.25, 0.25, 0.2561], ["Ge", 0.0, 0.5, 0.2561], ["Ge", 0.25, 0.75, 0.2561], ["Ge", 0.5, 0.0, 0.2561], ["Ge", 0.75, 0.25, 0.2561], ["Ge", 0.5, 0.5, 0.2561], ["Ge", 0.75, 0.75, 0.2561], ["Ge", 0.125, 0.375, 0.2134], ["Ge", 0.375, 0.125, 0.2134], ["Ge", 0.125, 0.875, 0.2134], ["Ge", 0.375, 0.625, 0.2134], ["Ge", 0.625, 0.375, 0.2134], ["Ge", 0.875, 0.125, 0.2134], ["Ge", 0.625, 0.875, 0.2134], ["Ge", 0.875, 0.625, 0.2134], ["Ge", 0.0, 0.25, 0.1708], ["Ge", 0.25, 0.0, 0.1708], ["Ge", 0.0, 0.75, 0.1708], ["Ge", 0.25, 0.5, 0.1708], ["Ge", 0.5, 0.25, 0.1708], ["Ge", 0.75, 0.0, 0.1708], ["Ge", 0.5, 0.75, 0.1708], ["Ge", 0.75, 0.5, 0.1708], ["Ge", 0.125, 0.125, 0.1281], ["Ge", 0.375, 0.375, 0.1281], ["Ge", 0.125, 0.625, 0.1281], ["Ge", 0.375, 0.875, 0.1281], ["Ge", 0.625, 0.125, 0.1281], ["Ge", 0.875, 0.375, 0.1281], ["Ge", 0.625, 0.625, 0.1281], ["Ge", 0.875, 0.875, 0.1281], ["Ge", 0.9875, 0.0088, 0.0872], ["Ge", 0.2544, 0.2453, 0.086], ["Ge", 0.004, 0.4972, 0.0842], ["Ge", 0.2524, 0.7471, 0.0837], ["Ge", 0.5003, 0.9965, 0.0851], ["Ge", 0.7498, 0.2501, 0.0848], ["Ge", 0.4932, 0.5054, 0.0844], ["Ge", 0.7578, 0.7456, 0.0869], ["Ge", 0.1307, 0.3671, 0.0425], ["Ge", 0.3812, 0.1253, 0.0418], ["Ge", 0.1189, 0.8846, 0.0505], ["Ge", 0.3717, 0.6235, 0.0344], ["Ge", 0.621, 0.376, 0.0457], ["Ge", 0.866, 0.1244, 0.0383], ["Ge", 0.6275, 0.864, 0.046], ["Ge", 0.8866, 0.6303, 0.0416], ["Ge", 0.0262, 0.2218, 0.0003], ["Ge", 0.225, 0.0165, 0.0077], ["Ge", 0.9917, 0.7888, 0.0025], ["Ge", 0.2694, 0.4601, 0.9957], ["Ge", 0.4948, 0.2639, 0.0006], ["Ge", 0.7572, 0.9684, 0.0006], ["Ge", 0.5392, 0.7213, 0.9993], ["Ge", 0.7386, 0.5136, 0.0076], ["O", 0.0442, 0.413, 0.5439], ["Si", 0.5165, 0.7755, 0.7861], ["Si", 0.0069, 0.1568, 0.6223], ["Si", 0.8527, 0.0727, 0.7778], ["O", 0.2371, 0.7899, 0.7378], ["O", 0.1846, 0.9091, 0.8997], ["O", 0.032, 0.8435, 0.708], ["O", 0.145, 0.0115, 0.7474], ["La", 0.7431, 0.5718, 0.7906], ["La", 0.8693, 0.9711, 0.6758], ["O", 0.2355, 0.471, 0.4974], ["O", 0.1283, 0.269, 0.4884], ["O", 0.306, 0.1001, 0.6583], ["O", 0.8263, 0.6976, 0.4772], ["O", 0.1721, 0.5778, 0.8799], ["La", 0.264, 0.2792, 0.6975], ["O", 0.4686, 0.8396, 0.6819], ["O", 0.5961, 0.2034, 0.6589], ["O", 0.63, 0.672, 0.6833], ["O", 0.1102, 0.3931, 0.6838], ["O", 0.4539, 0.8935, 0.7994], ["O", 0.5543, 0.2159, 0.957], ["O", 0.8855, 0.9475, 0.5458], ["O", 0.044, 0.6146, 0.6871], ["O", 0.5343, 0.338, 0.5944], ["O", 0.9132, 0.9595, 0.457], ["Si", 0.7337, 0.4128, 0.8727], ["O", 0.0654, 0.5176, 0.6152], ["O", 0.731, 0.3457, 0.8291], ["La", 0.4484, 0.2935, 0.9007], ["O", 0.9812, 0.1219, 0.7928], ["O", 0.5673, 0.2466, 0.7845], ["La", 0.1298, 0.1194, 0.8912], ["O", 0.7538, 0.1238, 0.8079], ["Si", 0.5478, 0.3295, 0.6432], ["O", 0.1569, 0.7739, 0.6442], ["La", 0.7887, 0.3048, 0.6973], ["O", 0.6834, 0.9794, 0.9542], ["O", 0.7542, 0.0124, 0.6124], ["O", 0.8741, 0.8756, 0.9849], ["O", 0.8245, 0.335, 0.8997], ["O", 0.7374, 0.4609, 0.7356], ["O", 0.4098, 0.8732, 0.6031], ["O", 0.2464, 0.0316, 0.5836], ["O", 0.0816, 0.1201, 0.4361], ["O", 0.3653, 0.7278, 0.8654], ["Si", 0.2543, 0.9493, 0.491], ["Si", 0.9029, 0.3854, 0.9358], ["O", 0.1377, 0.2178, 0.618], ["O", 0.3838, 0.3616, 0.752], ["O", 0.8579, 0.9291, 0.7816], ["Si", 0.1228, 0.1124, 0.7827], ["O", 0.0609, 0.7828, 0.9535], ["O", 0.1263, 0.113, 0.9796], ["O", 0.751, 0.1284, 0.5381], ["O", 0.066, 0.8336, 0.7882], ["La", 0.2118, 0.4025, 0.8059], ["O", 0.3939, 0.3515, 0.8297], ["La", 0.5251, 0.508, 0.7154], ["O", 0.2873, 0.8543, 0.4556], ["O", 0.5963, 0.7053, 0.8191], ["O", 0.5822, 0.1887, 0.8611], ["O", 0.2667, 0.9067, 0.9732], ["Si", 0.3003, 0.6374, 0.8949], ["Si", 0.1105, 0.4073, 0.5007], ["O", 0.82, 0.2912, 0.4682], ["Si", 0.1947, 0.8312, 0.9393], ["Si", 0.3685, 0.967, 0.5696], ["La", 0.7579, 0.5951, 0.632], ["La", 0.982, 0.7983, 0.5117], ["La", 0.5408, 0.0123, 0.6402], ["O", 0.0115, 0.473, 0.4715], ["O", 0.5512, 0.9129, 0.8891], ["O", 0.6812, 0.9057, 0.6831], ["La", 0.5619, 0.6416, 0.8845], ["O", 0.0631, 0.6476, 0.5475], ["O", 0.3905, 0.5321, 0.9046], ["O", 0.6477, 0.4231, 0.659], ["O", 0.6521, 0.5944, 0.4432], ["O", 0.6077, 0.434, 0.8925], ["O", 0.6116, 0.794, 0.7487], ["La", 0.7962, 0.488, 0.5013], ["O", 0.429, 0.3709, 0.6665], ["O", 0.4026, 0.3014, 0.4923], ["O", 0.4137, 0.4797, 0.5467], ["O", 0.5286, 0.7933, 0.9525], ["O", 0.2671, 0.709, 0.9361], ["O", 0.1636, 0.2382, 0.7639], ["La", 0.3767, 0.9513, 0.8582], ["Si", 0.0384, 0.7475, 0.6687], ["Si", 0.818, 0.0493, 0.5714], ["O", 0.7812, 0.5466, 0.8641], ["O", 0.5504, 0.4781, 0.7869], ["O", 0.8861, 0.7118, 0.815], ["Si", 0.5436, 0.4613, 0.5672], ["O", 0.5203, 0.9963, 0.4818], ["O", 0.4409, 0.5219, 0.4694], ["Si", 0.2951, 0.6596, 0.7453], ["O", 0.9107, 0.7698, 0.6483], ["O", 0.6364, 0.6061, 0.9819], ["O", 0.7248, 0.7755, 0.9126], ["O", 0.1171, 0.6671, 0.443], ["Si", 0.2046, 0.0861, 0.6255], ["O", 0.1886, 0.4606, 0.9504], ["O", 0.9884, 0.4888, 0.9166], ["O", 0.5825, 0.5712, 0.5943], ["O", 0.2171, 0.5714, 0.7719], ["O", 0.3137, 0.1321, 0.8968], ["O", 0.189, 0.084, 0.8244], ["O", 0.2891, 0.0843, 0.4793], ["O", 0.6327, 0.1524, 0.4419], ["Si", 0.3755, 0.4366, 0.5016], ["O", 0.867, 0.5413, 0.5687], ["Si", 0.5959, 0.8025, 0.7], ["O", 0.8235, 0.4423, 0.9701], ["Si", 0.1227, 0.8695, 0.7457], ["O", 0.1163, 0.9489, 0.5021], ["La", 0.3425, 0.7174, 0.6414], ["O", 0.9508, 0.8866, 0.8565], ["O", 0.3806, 0.3605, 0.9806], ["O", 0.9158, 0.1848, 0.6569], ["Si", 0.0118, 0.5352, 0.5702], ["Si", 0.0304, 0.4899, 0.6625], ["O", 0.9842, 0.2764, 0.9517], ["O", 0.0716, 0.0287, 0.6367], ["O", 0.3347, 0.6061, 0.7016], ["O", 0.9378, 0.14, 0.5799], ["La", 0.9046, 0.7179, 0.8886], ["La", 0.9554, 0.1202, 0.5001], ["O", 0.4741, 0.0633, 0.5704], ["Si", 0.6567, 0.2183, 0.8223], ["Si", 0.4761, 0.3576, 0.7898], ["La", 0.5543, 0.1718, 0.5169], ["O", 0.8292, 0.1082, 0.7317], ["O", 0.4236, 0.6797, 0.7665], ["O", 0.1457, 0.3478, 0.8785], ["O", 0.3355, 0.9047, 0.528], ["Si", 0.6279, 0.8749, 0.9264], ["O", 0.6342, 0.4253, 0.5313], ["Si", 0.1289, 0.4622, 0.9063], ["Si", 0.9384, 0.8441, 0.8104], ["O", 0.8914, 0.4565, 0.6612]]}, "definitions": "The barrier for holes is the channel's valence edge less the insulator's, and that for electrons is the insulator's conduction edge less the channel's. By our own rule, the glass's valence edge passes over one filled level for every 20 anions, which in oxides usually puts it 0.2 to 0.7 eV under the highest, and with nitrogen can put it further. Its conduction edge passes over up to as many empty levels that are spread over fewer than ten atoms.", "run_times": ["r²SCAN and HSE06 on the channel's crystal in our DFT code (8 atoms): 44 s on 16 vCPUs (Intel Xeon).", "melt, quench and vibrations of the glass with PET-MAD, 6 runs (112 atoms): 1,949 to 2,708 s each on 4 vCPUs (AMD EPYC).", "r²SCAN relaxation of the glass in our DFT code, 6 runs (112 atoms): 209 to 543 s each on 16 vCPUs (AMD EPYC).", "levels of the glass in our DFT code, once with HSE06 and twice with dielectric-dependent PBE0, 6 runs (112 atoms): 307 to 638 s each on 16 vCPUs (AMD EPYC).", "melt and quench of the insulator on the channel with PET-MAD, 10 runs (230 atoms): 713 to 1,397 s each on 16 vCPUs (AMD EPYC).", "r²SCAN relaxation of the stack in our DFT code, 10 runs (230 atoms): 295 to 746 s each on 16 vCPUs (AMD EPYC, Intel Xeon)."]}